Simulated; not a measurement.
{"formula": "Sr2AlSnSe5", "space_group": "Cmc2_1", "property": "plasma frequency and Fermi velocity", "method": {"name": "r²SCAN+rVV10", "program": "The DFT code and BoltzTraP2 26.3.1", "known_error": "In our tests on 28 metals, its plasma frequencies missed the measured ones by 13% in the median and were mostly too high, most of all in the magnets Fe and FeSn, at 1.7 and 2.6 times the measured."}, "notes": ["BoltzTraP2 interpolated the bands from 564 irreducible k-points. The sums over the Fermi surface are at 300 K, without spin–orbit coupling. The plasma frequency is Drude's, unscreened. All electrons are taken to have one mean free path λ, which isn't calculated. Correlations that make electrons heavier are left out."], "values": {"plasma_frequency_eV": 1.77, "rms_fermi_velocity_1e5_m_per_s": 3.4, "resistivity_times_mean_free_path_1e-16_ohm_m2": 56.5, "lowest_plasma_frequency_eV": 1.4, "highest_plasma_frequency_eV": 2.15, "resistivity_times_mean_free_path_along_best_axis_1e-16_ohm_m2": 38.1, "resistivity_times_mean_free_path_along_worst_axis_1e-16_ohm_m2": 86.5}, "structure": {"cell": {"a": 4.03, "b": 18.343, "c": 12.936}, "sites": [["Sr", "4a", 0, 0.1116, 0], ["Sr", "4a", 0, 0.1265, 0.3546], ["Al", "4a", 0, 0.4447, 0.2552], ["Sn", "4a", 0, 0.209, 0.6475], ["Se", "4a", 0, 0.0344, 0.6527], ["Se", "4a", 0, 0.2844, 0.9989], ["Se", "4a", 0, 0.3183, 0.3084], ["Se", "4a", 0, 0.353, 0.6747], ["Se", "4a", 0, 0.4946, 0.9145]], "relaxed_in": "r²SCAN+rVV10", "starting_structure": "a calculated one from the Alexandria database"}, "ground_state": {"method": "r²SCAN+rVV10", "program": "dft", "energy_above_hull_meV_per_atom": 40, "magnetic_order": "none"}, "notes_on_the_results": {"notes": ["The plasma frequency is 2.15 eV along a, 1.68 along c and 1.40 along b, with a root mean square of 1.77. On their own k-mesh, these sums have 0.28 states per eV and atom at the Fermi level.", "The resistivity times λ is 38.1 × 10⁻¹⁶ Ω m² along a, 65.4 along c and 86.5 along b, with a harmonic mean of 56.5."]}, "run_times": {"this_property": ["r²SCAN+rVV10 single point with band energies, 7 runs (18 atoms, 120 k-points): from 42 s (bands at 48 k-points) to 3.9 min (bands at 320 k-points) on 16 vCPUs (Intel Xeon), summing to 16 min.", "BoltzTraP2, band interpolation and Boltzmann transport, 4 runs (18 atoms, 2 bands): from 2 s (48 irreducible k-points) to 3 s (564 irreducible k-points) on 4 vCPUs (Intel Xeon), summing to 9 s.", "Together these used 4.3 vCPU-hours."]}}